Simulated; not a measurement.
{"formula": "CsSmGeSe4", "space_group": "P2_12_12_1", "property": "relaxed structure and ground state", "method": {"name": "r²SCAN", "program": "VASP 6.6.1", "in_general": "The crystal is relaxed with density functional theory in VASP, a plane-wave PAW code, using r²SCAN, a meta-GGA functional, with spin. DFT starts from a learned potential's guess (PET-MAD or PET-OMat) where that lies near the starting structure, and from the starting structure too where the guess goes far. A few collinear magnetic orders are tried wherever a moment survives, and the relaxation keeps the starting symmetry unless such an order lowers it. All this is at 0 K, for perfectly ordered crystals, without zero-point energy, spin–orbit coupling, a Hubbard U or long-range dispersion forces. VASP gives the energies, forces and stresses, and our own optimiser moves the atoms and the cell, with the stress corrected for the finite cutoff.", "caveats": ["Sm's empty 4f level may really lie below the conduction band, and narrow the gap.", "Holding 4f in the core leaves false steps in formation energy. Beyond La's own error against measurement, our sesquioxides in plain r²SCAN are bound too weakly by 0.4 eV for each Pr, 0.2 for Nd and 0.1 for Sm, Gd or Lu, and too strongly by 0.1 for Tb to Er and 0.25 for Tm.", "The steps are smaller in halides and alloys. The energy above competing phases mostly cancels these steps. A frozen 4f shell overstates the lanthanides' contraction. In our r²SCAN tests against measured cells, insulators' volumes were typically 2% too large with Pr or Nd and 1 to 2% too small with Dy to Tm, against 0.5% too large with Y, La or Lu.", "Our PAW files hold the 4f electrons of Sm in the core, as those of a trivalent ion, so its 4f moments and levels are left out unless a method treats that shell by name."]}, "notes": ["Sm is calculated as trivalent, with its 4f electrons held in the core, so their moment and levels are left out."], "values": {"volume_Å3_per_atom": 32.2, "density_g_per_cm3": 4.95, "band_gap_eV": 2.12, "least_direct_gap_eV": 2.12, "magnetic_order_without_4f_moments": "none"}, "structure": {"cell": {"a": 6.802, "b": 7.145, "c": 18.551}, "sites": [["Cs", "4a", -0.0118, 0.0066, 0.0308], ["Sm", "4a", 0.2071, 0.5186, 0.7269], ["Ge", "4a", 0.2105, 0.017, 0.334], ["Se", "4a", 0.0564, 0.7436, 0.8552], ["Se", "4a", 0.0619, 0.514, 0.09], ["Se", "4a", 0.0968, 0.2561, 0.8473], ["Se", "4a", 0.1011, 0.0832, 0.2165]], "relaxed_in": "r²SCAN", "starting_structure": "a measured one from the Crystallography Open Database", "before_relaxation": {"space_group": "P2_12_12_1", "cell": {"a": 6.707, "b": 7.067, "c": 18.334}, "sites": [["Cs", "4a", 0.007, 0.0073, 0.0307], ["Sm", "4a", 0.2068, 0.5184, 0.7265], ["Ge", "4a", 0.2108, 0.0177, 0.3356], ["Se", "4a", 0.0556, 0.7395, 0.8564], ["Se", "4a", 0.0641, 0.5145, 0.0879], ["Se", "4a", 0.0958, 0.2576, 0.8492], ["Se", "4a", 0.1034, 0.0794, 0.2161]]}}, "measured": ["Measured at 298 K: a = 6.707 Å, b = 7.067 Å and c = 18.334 Å (Martin and Dorhout, Inorganic Chemistry, 2003; COD 4310304). The relaxed volume is 3.8% larger. In the measured cell, the relaxed fractional coordinates put every atom within 0.13 Å of its measured place."], "notes_on_the_results": {"notes": ["Relaxed CsSmGeSe₄: space group P2_12_12_1, 28 atoms in the primitive cell, 32.20 Å³ per atom, 4.95 g/cm³", "Neighbours: Cs has 9 Se at 3.57 to 4.50 Å and 3 Ge (1 at 4.19, 1 at 4.51 and 1 at 4.63 Å) [1 more Se at 4.75 Å]. Sm has 7 Se at 2.97 to 3.14 Å. Ge has 4 Se (1 at 2.33, 1 at 2.35 and 2 at 2.36 Å) [GeSe₄ tetrahedron, angles 102 to 116°]. Se1 and Se3 have 1 Ge at 2.36 Å, 2 Sm at 3.01 to 3.06 Å and 2 Cs at 3.79 to 4.04 Å. Se2 has 1 Ge at 2.33 Å, 1 Sm at 3.00 Å and 4 Cs (3 at 3.67 to 3.82 and 1 at 4.50 Å). Se4 has 1 Ge at 2.35 Å, 2 Sm at 2.97 and 3.14 Å and 1 Cs at 3.57 Å. The shortest Sm–Ge distance is 3.57 Å.", "DFT ends in this structure both from the starting structure and from a learned potential's guess.", "Formation energy: −1.367 eV per atom, from bcc Cs (space group Im-3m), rhombohedral Sm (space group R-3m), Ge (space group Fd-3m) and trigonal Se (space group P3_121).", "Holding 4f in the core leaves false steps in formation energy. Beyond La's own error against measurement, our sesquioxides in plain r²SCAN are bound too weakly by 0.4 eV for each Pr, 0.2 for Nd and 0.1 for Sm, Gd or Lu, and too strongly by 0.1 for Tb to Er and 0.25 for Tm. The steps are smaller in halides and alloys. The energy above competing phases mostly cancels these steps. A frozen 4f shell overstates the lanthanides' contraction. In our r²SCAN tests against measured cells, insulators' volumes were typically 2% too large with Pr or Nd and 1 to 2% too small with Dy to Tm, against 0.5% too large with Y, La or Lu. Sm's empty 4f level may really lie below the conduction band, and narrow the gap.", "Magnetism: no moments survive from a start with parallel spins. Sm's 4f moment is left out, since its 4f electrons are held in the core.", "Band gap (r²SCAN): 2.12 eV, direct, at Γ."]}, "run_times": {"this_calculation": ["The learned potential PET-OMat, first guess at the structure, which DFT may not use (28 atoms): 8 s on 4 vCPUs (AMD EPYC).", "VASP, r²SCAN single point, 2 runs (28 atoms, 9 k-points, spin-polarised, light settings): 12 to 13 min each on 4 vCPUs (AMD EPYC).", "VASP, r²SCAN single point (28 atoms, 36 k-points): 5.3 min on 16 vCPUs (Intel Xeon).", "The learned potential PET-OMat, finite-difference Hessian to precondition DFT's relaxation, 2 runs (28 atoms): 13 to 15 s each on 4 vCPUs (AMD EPYC).", "VASP, r²SCAN relaxation, 2 runs (28 atoms, 9 k-points): 4.9 min (3 steps) and 7.8 min (4 steps) on 16 vCPUs (Intel Xeon).", "VASP, r²SCAN single point with band energies (28 atoms, 12 k-points, bands at 37 k-points): 14 min on 16 vCPUs (Intel Xeon).", "Together these used 10 vCPU-hours."]}}